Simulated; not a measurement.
{"formula": "NiAs2", "space_group": "Pa-3", "property": "Bader charges", "method": {"name": "r²SCAN, with Bader's analysis of the density", "program": "our DFT code", "known_error": "In our tests on over 100 crystals, our DFT code's and VASP's mean charges of an element differed by 0.01 e in the median, and by about 0.3 e at most, in perchlorates, where our DFT code's match a calculation with all the electrons."}, "notes": ["A Bader charge is not an oxidation state: in a salt it's usually smaller, and in an alloy it also counts how the atoms share the space.", "Our own script averages the atoms' charges, and gives any maximum of the density on a bond between two like atoms of a non-metal or metalloid to those atoms.", "Electrons between the atoms, as in an electride, count as an atom's unless the density has a maximum there.", "The remaining notes are on the crystal's structure and ground state.", "The measured crystal that matches it was made under high pressure, and may be only metastable at normal pressure.", "A real form can lie above another if it is made at high pressure or temperature. DFT can also misrank two forms, as r²SCAN puts rutile above anatase, and hcp Co above bcc."], "values": {"mean_charges_e": {"Ni": 0.1, "As": -0.05}, "mean_basin_volumes_Å3": {"Ni": 11.6, "As": 17.9}}, "structure": {"cell": {"a": 5.75}, "sites": [["Ni", "4a", 0, 0, 0], ["As", "8c", 0.3781, 0.3781, 0.3781]], "relaxed_in": "r²SCAN", "starting_structure": "a measured one from the Crystallography Open Database"}, "ground_state": {"method": "r²SCAN", "program": "our DFT code", "energy_above_hull_meV_per_atom": 18, "magnetic_order": "none"}, "notes_on_the_results": {"notes": ["The remaining notes are on the crystal's structure and ground state.", "The crystal lies 18 meV per atom above another structure of this formula, a measured one (COD 9012572) in space group Pnnm."]}, "run_times": {"this_property": ["Our DFT code, r²SCAN single point with Bader charges (12 atoms, 432 k-points): 33 s on 4 vCPUs (AMD EPYC)."]}}